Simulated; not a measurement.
{"subject": "A step of wet etching: the Sc–O bond of Sc(OH)F(H₂O)–OSc(OH)₂(H₂O), attacked in water by HCl, with 3 further water molecules", "context": "The cluster is a free molecule that stands for one site of Sc₂O₃, with no lattice to hold it. A metal starts with at most four neighbours here, fewer than it has in many solids, and so may react far more easily than its film. Its levels include its uptake of water, which is taken to be fast, so they aren't like for like with a nonmetal's. It can take up only the case's own few waters, which it shares with any second metal, so it may still have too few. The etchant is met in hydrochloric acid and the SC-2 clean. Clusters and etchants are crossed systematically, so this needn't be a workable etch, and one step's rate isn't a film's etch rate.", "cluster_smiles": "[OH][Sc]([OH])(<-[OH2])[O:2][Sc:1]([OH])(<-[OH2])[F]", "etchant_smiles": "[ClH:3]", "numbered_atoms": "1 is the centre, 2 leaves it, and 3 or an atom like it attacks. Protons on N, O, S and halogens are free to move, so the names are of the starting forms.", "total_charge": 0, "method": {"search": "A learned potential (OrbMol-v2), with a correction for the solvent that we fitted to DFT, searched at random for the complexes, intermediates and saddles, with protons passing directly or by way of the other molecules. It kept only paths on which the named etchant breaks the named bond, though a water may bind the centre too, and which leave the cluster's other bonds whole. So an attack by another of the molecules, on another bond or on a capping group may be faster. It also left out structures with a further bridge to a metal, which can be much lower. Most of that search ran on a quicker network that we taught to copy the potential, which then refined the lowest. A second search tried more of the waters on each metal, and other ways of sharing them and their protons, at the minima and saddles of the likelier paths, and a third did so again at those that then seemed to decide the barrier. DFT converged those that seemed clearly lower, and ωB97M-V chose among them. B3LYP-D4 binds each of a metal's ligands about 10 kJ/mol more weakly than ωB97M-V. That, and its liking for H₃O⁺, were then allowed for in choosing those forms, the paths and the side wells. All structures are closed shells, so no path by way of radicals, or of the solid's own electrons and holes, was searched.", "structures_and_vibrations": "B3LYP-D4 in PySCF, in a C-PCM continuum of water with SMD's radii (but at least 2 Å for metals), then converged the lowest candidates, followed each saddle downhill to both its ends by relaxations in short steps, and gave the vibrations, by differences of its forces. Its basis is def2-SVP on H to F, and def2-TZVP on heavier atoms without the main groups' f functions, with diffuse functions on N, chalcogens and halogens. Every structure, vibration and energy here is from DFT or beyond. ", "energies": "Final energies are single points by PySCF, in the def2-TZVPD basis with density fitting, in SMD's continuum of water at 25 °C, with SMD18's radii for Br and I and at least 2 Å for each metal. Elements past Kr have def2's scalar-relativistic core potentials, and there is no other relativity, no spin–orbit coupling and no counterpoise correction. The second continuum is C-PCM, with 1.2 times the van der Waals radii (1.32 Å for H, and at least 2.4 Å for metals) and no surface tensions. The values in a vacuum are on the same structures. There most ions with two or more negative charges don't bind their last electrons, which only the basis holds in. CCSD(T) is a composite estimate of its basis limit in a vacuum, with ωB97M-V's solvation energy added: Hartree–Fock in quadruple zeta, MP2's correlation extrapolated from triple and quadruple zeta (both by PySCF), and Psi4's DLPNO-CCSD(T) less its local MP2 in triple zeta, with its normal cut-offs, but for a tight one on pairs and looser ones on triples. The bases are jun-cc-pV(n+d)Z for H, B to F and Al to Cl, cc-pwCVnZ for the d block, and aug-cc-pwCVnZ less its highest diffuse shell for the heavier p block, with core potentials from Cu on. The d block's outer cores and the heavier p block's d shells are correlated, and other cores are frozen. On 14 small reactions of ours, the local approximation was 0.014 eV (0.6% of their mean size) from canonical CCSD(T) on average, and at most 0.04 eV (3%), and bound every complex a little too weakly.", "charges_and_bond_orders": "Charges, Wiberg's bond orders (both in intrinsic atomic orbitals) and frontier levels are ωB97M-V's in SMD. Atoms are numbered by their lines in that point's own structure, and angles are in degrees.", "free_energies": "A free energy adds to each method's energy the zero-point and thermal terms of a rigid rotor and harmonic oscillator, with Grimme's free-rotor entropy for soft modes, at 1 mol/L. Each state is the lowest arrangement that was found for it, with no symmetry number or entropy of conformers, so values are for one bond. Changes of conformer and of hydrogen bonds, the moves of protons away from an intermediate's centre or within the reactants' and products' complexes, and a metal's uptake of water are all taken to be fast.", "barriers_and_rates": "The barrier is the largest rise in free energy along the path, from the separate reactants, their complex, or any intermediate that is reached before that rise's top. B3LYP-D4, with estimated thermal terms, judges which minima off the path are so reached. But where such a minimum seemed deep enough to raise the barrier, and its way in lay within about 30 kJ/mol of that top, ωB97M-V at 25 °C settles it for all methods. Every method's barrier is along the path that is lowest by ωB97M-V, which needn't be its own lowest. Rates are Eyring's, with no tunnelling or recrossing. The continuum is that of pure water at 25 °C at every temperature, which is a rough stand-in for a hot or concentrated bath, and its own entropy is counted in the energy. Bringing molecules together costs a gas's entropy here, so a barrier from the separate reactants probably grows too fast with temperature, by roughly 15 kJ/mol in 100 K, and these rates give no reliable activation energy."}, "known_errors": "These calculations missed their check against measurements, in every method. On 31 measured rates of molecules in water, ωB97M-V's barriers are 13 kJ/mol (17%) off on average, which is over a hundredfold in rate. It orders 49 of 53 clearly different pairs of molecules' rates rightly, but its differences are about as far off as the measured ones are large. Against 19 etch rates of Si, Ge and their compounds, each taken as one site's barrier, it's 27 kJ/mol (30%) off, and orders only 16 of 21 clear pairs rightly, so it doesn't predict selectivities. Its 22 activation energies are 30 kJ/mol (51%) too low on average. No molecule tested an oxidation, fluoride's attack on Si, or any bond of Si or Ge but Si–O, and nothing tested HfO₂, ZrO₂, a low-k film or any III–V compound but AlN. For metals, ωB97M-V's barriers are 15 kJ/mol (29%) too low on average for eight exchanges on dissolved Al and Ga. Against nine etch rates of metals' oxides they are 44 (54%) too low, and order only 8 of 14 clear pairs rightly. In our own tests, three new searches in place of the one, with an earlier and less thorough way of following them up, moved 102 barriers by 4 kJ/mol (6%) on average, 13 of them by over 10, and by at most 26. Converging and vibrating the structures again in a triple-zeta basis on every atom moved 21 smaller cases' barriers by 1.2 kJ/mol (1.4%) on average, and by at most 4. The forces leave out the grid's response. Adding it, on a finer grid, moved 34 structures' free energies by 0.3 kJ/mol on average (0.4% of a typical barrier), and by at most 3.", "separate_reactants": {"about": "The zero of every level is the cluster alone at 1 mol/L, and the etchant together with its waters at 1 mol/L, each in the continuum. That leaves out the coming together of Cl⁻ and H₃O⁺ from a dilute bath, whose free energy is +22 kJ/mol by ωB97M-V at 1 mol/L, from three waters round each. The cluster's form has OH(Sc) and OH(Sc)(Sc) in place of the named form's O(Sc)(Sc) and OH₂(Sc), since none was found that is clearly lower by ωB97M-V. Its metal has taken up no more water there, so the other levels include any that it then binds.", "cluster": {"centre": "Sc6", "centre's_charge": 1.51, "centre's_neighbours": [{"atoms": "Sc6–O5", "group": "OH(Sc), which leaves", "length_ang": 2.064, "bond_order": 0.48, "charge": -0.85, "hydrogen_bonds_accepted": 0}, {"atoms": "Sc6–O7", "group": "OH", "length_ang": 1.941, "bond_order": 0.8, "charge": -0.92, "hydrogen_bonds_accepted": 0, "angle_from_the_leaving_atom": 111}, {"atoms": "Sc6–O8", "group": "OH", "length_ang": 2.0, "bond_order": 0.62, "charge": -0.88, "hydrogen_bonds_accepted": 1, "angle_from_the_leaving_atom": 102}, {"atoms": "Sc6–F9", "group": "F", "length_ang": 1.921, "bond_order": 0.65, "charge": -0.63, "hydrogen_bonds_accepted": 0, "angle_from_the_leaving_atom": 110}], "highest_filled_eV": -10.914, "lowest_empty_eV": 0.464, "imaginary_modes_counted_as_real_per_cm": ["29i"]}, "etchant_with_its_waters": {"molecules": "Cl⁻ + H₃O⁺ + 2 H₂O", "highest_filled_eV": -9.665}}, "mechanism": "binding first: the metal takes a new group, beside its waters or in place of one, and the bond breaks afterwards", "lowest_path_found": [{"point": "the reactants' complex", "molecules": "Sc₂H₁₄O₉F⁺ + Cl⁻", "free_energy_at_25_C_kJ_per_mol": {"ωB97M-V": -130.8, "PBE0-D3(BJ)": -107.4, "r²SCAN-D4": -118.3, "LC-ωPBE-D3(BJ)": -119.0, "ωB97M-V in C-PCM": -158.0}, "energy_without_thermal_terms_by_ωB97M-V_kJ_per_mol": -210.3, "centre": "Sc6", "centre's_charge": 1.41, "centre's_neighbours": [{"atoms": "Sc6–O5", "group": "OH(Sc), which leaves", "length_ang": 2.09, "bond_order": 0.48, "charge": -0.84, "hydrogen_bonds_accepted": 0}, {"atoms": "Sc6–O7", "group": "OH", "length_ang": 2.013, "bond_order": 0.63, "charge": -0.87, "hydrogen_bonds_accepted": 1, "angle_from_the_leaving_atom": 91}, {"atoms": "Sc6–O8", "group": "OH₂", "length_ang": 2.26, "bond_order": 0.29, "charge": -0.72, "hydrogen_bonds_accepted": 0, "angle_from_the_leaving_atom": 85}, {"atoms": "Sc6–F9", "group": "F", "length_ang": 1.936, "bond_order": 0.65, "charge": -0.62, "hydrogen_bonds_accepted": 0, "angle_from_the_leaving_atom": 101}, {"atoms": "Sc6–O11", "group": "OH₂", "length_ang": 2.233, "bond_order": 0.31, "charge": -0.7, "hydrogen_bonds_accepted": 0, "angle_from_the_leaving_atom": 168}, {"atoms": "Sc6–O13", "group": "OH₂", "length_ang": 2.251, "bond_order": 0.28, "charge": -0.76, "hydrogen_bonds_accepted": 0, "angle_from_the_leaving_atom": 90}]}, {"point": "saddle 1", "what": "Between the two ends of its descents, Sc6–Cl10 forms.", "unstable_mode_per_cm": "81i", "that_mode_mostly_changes": ["Sc6–Cl10"], "free_energy_at_25_C_kJ_per_mol": {"ωB97M-V": -111.8, "PBE0-D3(BJ)": -81.2, "r²SCAN-D4": -96.2, "LC-ωPBE-D3(BJ)": -97.9, "ωB97M-V in C-PCM": -136.7}, "energy_without_thermal_terms_by_ωB97M-V_kJ_per_mol": -189.6, "centre": "Sc6", "centre's_charge": 1.38, "centre's_neighbours": [{"atoms": "Sc6–O5", "group": "OH(Sc), which leaves", "length_ang": 2.105, "bond_order": 0.43, "charge": -0.84, "hydrogen_bonds_accepted": 0}, {"atoms": "Sc6–O7", "group": "OH₂", "length_ang": 2.167, "bond_order": 0.38, "charge": -0.72, "hydrogen_bonds_accepted": 0, "angle_from_the_leaving_atom": 84}, {"atoms": "Sc6–O8", "group": "OH₂", "length_ang": 2.248, "bond_order": 0.29, "charge": -0.71, "hydrogen_bonds_accepted": 0, "angle_from_the_leaving_atom": 85}, {"atoms": "Sc6–F9", "group": "F", "length_ang": 1.918, "bond_order": 0.67, "charge": -0.61, "hydrogen_bonds_accepted": 0, "angle_from_the_leaving_atom": 106}, {"atoms": "Sc6–Cl10", "group": "Cl", "length_ang": 3.165, "bond_order": 0.19, "charge": -0.68, "hydrogen_bonds_accepted": 3, "angle_from_the_leaving_atom": 78}, {"atoms": "Sc6–O11", "group": "OH", "length_ang": 1.969, "bond_order": 0.76, "charge": -0.93, "hydrogen_bonds_accepted": 0, "angle_from_the_leaving_atom": 151}]}, {"point": "intermediate 1", "what": "an intermediate with the bond whole, and a new group other than water on the metal", "molecules": "Sc₂H₁₄O₉ClF", "free_energy_at_25_C_kJ_per_mol": {"ωB97M-V": -147.7, "PBE0-D3(BJ)": -113.7, "r²SCAN-D4": -130.3, "LC-ωPBE-D3(BJ)": -133.1, "ωB97M-V in C-PCM": -185.0}, "energy_without_thermal_terms_by_ωB97M-V_kJ_per_mol": -213.9, "centre": "Sc6", "centre's_charge": 1.28, "centre's_neighbours": [{"atoms": "Sc6–O5", "group": "OH(Sc), which leaves", "length_ang": 2.105, "bond_order": 0.45, "charge": -0.83, "hydrogen_bonds_accepted": 0}, {"atoms": "Sc6–O7", "group": "OH", "length_ang": 2.028, "bond_order": 0.6, "charge": -0.88, "hydrogen_bonds_accepted": 1, "angle_from_the_leaving_atom": 90}, {"atoms": "Sc6–F9", "group": "F", "length_ang": 1.946, "bond_order": 0.62, "charge": -0.63, "hydrogen_bonds_accepted": 0, "angle_from_the_leaving_atom": 94}, {"atoms": "Sc6–Cl10", "group": "Cl", "length_ang": 2.527, "bond_order": 0.62, "charge": -0.62, "hydrogen_bonds_accepted": 0, "angle_from_the_leaving_atom": 168}, {"atoms": "Sc6–O11", "group": "OH₂", "length_ang": 2.295, "bond_order": 0.26, "charge": -0.71, "hydrogen_bonds_accepted": 0, "angle_from_the_leaving_atom": 87}, {"atoms": "Sc6–O13", "group": "OH₂", "length_ang": 2.225, "bond_order": 0.3, "charge": -0.76, "hydrogen_bonds_accepted": 0, "angle_from_the_leaving_atom": 83}]}, {"point": "saddle 2", "what": "Between the two ends of its descents, Sc6–O5 breaks.", "unstable_mode_per_cm": "78i", "that_mode_mostly_changes": ["O5–Sc6"], "free_energy_at_25_C_kJ_per_mol": {"ωB97M-V": -91.7, "PBE0-D3(BJ)": -68.4, "r²SCAN-D4": -83.5, "LC-ωPBE-D3(BJ)": -82.2, "ωB97M-V in C-PCM": -126.8}, "energy_without_thermal_terms_by_ωB97M-V_kJ_per_mol": -163.2, "centre": "Sc6", "centre's_charge": 1.33, "centre's_neighbours": [{"atoms": "Sc6–O5", "group": "OH(Sc), which leaves", "length_ang": 3.09, "bond_order": 0.06, "charge": -0.84, "hydrogen_bonds_accepted": 1}, {"atoms": "Sc6–O7", "group": "OH", "length_ang": 2.045, "bond_order": 0.55, "charge": -0.88, "hydrogen_bonds_accepted": 1, "angle_from_the_leaving_atom": 84}, {"atoms": "Sc6–O8", "group": "OH₂", "length_ang": 2.22, "bond_order": 0.3, "charge": -0.77, "hydrogen_bonds_accepted": 0, "angle_from_the_leaving_atom": 54}, {"atoms": "Sc6–F9", "group": "F", "length_ang": 1.919, "bond_order": 0.68, "charge": -0.61, "hydrogen_bonds_accepted": 0, "angle_from_the_leaving_atom": 170}, {"atoms": "Sc6–Cl10", "group": "Cl", "length_ang": 2.536, "bond_order": 0.59, "charge": -0.63, "hydrogen_bonds_accepted": 0, "angle_from_the_leaving_atom": 82}, {"atoms": "Sc6–O13", "group": "OH", "length_ang": 2.02, "bond_order": 0.6, "charge": -0.88, "hydrogen_bonds_accepted": 1, "angle_from_the_leaving_atom": 82}]}, {"point": "the products' complex", "molecules": "ScH₇O₄ClF + ScH₇O₅", "free_energy_at_25_C_kJ_per_mol": {"ωB97M-V": -109.2, "PBE0-D3(BJ)": -86.2, "r²SCAN-D4": -98.2, "LC-ωPBE-D3(BJ)": -99.3, "ωB97M-V in C-PCM": -146.7}, "energy_without_thermal_terms_by_ωB97M-V_kJ_per_mol": -174.1, "centre": "Sc6", "centre's_charge": 1.29, "centre's_neighbours": [{"atoms": "Sc6–O5", "group": "OH(Sc), which leaves", "length_ang": 4.19, "bond_order": 0, "charge": -0.89, "hydrogen_bonds_accepted": 1}, {"atoms": "Sc6–O7", "group": "OH", "length_ang": 2.007, "bond_order": 0.64, "charge": -0.85, "hydrogen_bonds_accepted": 1}, {"atoms": "Sc6–O8", "group": "OH₂", "length_ang": 2.286, "bond_order": 0.26, "charge": -0.71, "hydrogen_bonds_accepted": 0}, {"atoms": "Sc6–F9", "group": "F", "length_ang": 1.938, "bond_order": 0.64, "charge": -0.62, "hydrogen_bonds_accepted": 0}, {"atoms": "Sc6–Cl10", "group": "Cl", "length_ang": 2.501, "bond_order": 0.64, "charge": -0.6, "hydrogen_bonds_accepted": 0}, {"atoms": "Sc6–O11", "group": "OH₂", "length_ang": 2.18, "bond_order": 0.34, "charge": -0.73, "hydrogen_bonds_accepted": 0}, {"atoms": "Sc6–O13", "group": "OH₂", "length_ang": 2.202, "bond_order": 0.33, "charge": -0.76, "hydrogen_bonds_accepted": 0}]}], "barrier": {"at_25_C_kJ_per_mol": {"ωB97M-V": 56.0, "PBE0-D3(BJ)": 45.3, "r²SCAN-D4": 46.8, "LC-ωPBE-D3(BJ)": 50.9, "ωB97M-V in C-PCM": 58.1}, "range_over_the_methods_kJ_per_mol": 12.8, "that_range_as_percent_of_ωB97M-V's_barrier": 23, "by_ωB97M-V_it_runs": "from intermediate 1 to saddle 2", "its_parts_by_ωB97M-V_kJ_per_mol": {"energy_in_a_vacuum": 72.9, "the_continuum": -22.1, "zero_point_energy": -0.3, "thermal_enthalpy": -5.2, "minus_T_times_entropy": 10.7}, "the_same_rise_by_the_structures'_B3LYP-D4_kJ_per_mol": 48.8}, "rates": [{"celsius": 25, "barrier_by_ωB97M-V_kJ_per_mol": 56.0, "log10_of_the_rate_per_second_with_1_mol_per_L_of_etchant_with_its_parts_together": {"ωB97M-V": 3.0, "PBE0-D3(BJ)": 4.8, "r²SCAN-D4": 4.6, "LC-ωPBE-D3(BJ)": 3.9, "ωB97M-V in C-PCM": 2.6}}, {"celsius": 80, "barrier_by_ωB97M-V_kJ_per_mol": 57.7, "log10_of_the_rate_per_second_with_1_mol_per_L_of_etchant_with_its_parts_together": {"ωB97M-V": 4.3, "PBE0-D3(BJ)": 5.9, "r²SCAN-D4": 5.7, "LC-ωPBE-D3(BJ)": 5.1, "ωB97M-V in C-PCM": 4.0}}], "another_path": {"mechanism": "binding first: the metal takes a new group, beside its waters or in place of one, and the bond breaks afterwards", "points": ["the reactants' complex", "saddle 1", "intermediate 1", {"point": "saddle 3", "what": "Between the two ends of its descents, H25 moves from O12 to O5.", "unstable_mode_per_cm": "908i", "that_mode_mostly_changes": ["O12–H25", "O5–H25"], "free_energy_at_25_C_kJ_per_mol": {"ωB97M-V": -88.0, "PBE0-D3(BJ)": -65.2, "r²SCAN-D4": -83.0, "LC-ωPBE-D3(BJ)": -80.1, "ωB97M-V in C-PCM": -124.6}, "energy_without_thermal_terms_by_ωB97M-V_kJ_per_mol": -151.6, "centre": "Sc6", "centre's_charge": 1.3, "centre's_neighbours": [{"atoms": "Sc6–O5", "group": "OH₂(Sc), which leaves", "length_ang": 2.199, "bond_order": 0.32, "charge": -0.78, "hydrogen_bonds_accepted": 0}, {"atoms": "Sc6–O7", "group": "OH", "length_ang": 2.031, "bond_order": 0.58, "charge": -0.86, "hydrogen_bonds_accepted": 1, "angle_from_the_leaving_atom": 83}, {"atoms": "Sc6–F9", "group": "F", "length_ang": 1.94, "bond_order": 0.64, "charge": -0.62, "hydrogen_bonds_accepted": 0, "angle_from_the_leaving_atom": 176}, {"atoms": "Sc6–Cl10", "group": "Cl", "length_ang": 2.537, "bond_order": 0.59, "charge": -0.63, "hydrogen_bonds_accepted": 0, "angle_from_the_leaving_atom": 90}, {"atoms": "Sc6–O11", "group": "OH₂", "length_ang": 2.152, "bond_order": 0.38, "charge": -0.74, "hydrogen_bonds_accepted": 0, "angle_from_the_leaving_atom": 86}, {"atoms": "Sc6–O13", "group": "OH₂", "length_ang": 2.238, "bond_order": 0.3, "charge": -0.7, "hydrogen_bonds_accepted": 0, "angle_from_the_leaving_atom": 86}], "other_changing_bonds": [{"atoms": "O5–H25", "length_ang": 1.171, "bond_order": 0.44}, {"atoms": "O12–H25", "length_ang": 1.258, "bond_order": 0.37}]}, {"point": "intermediate 2", "what": "an intermediate with the bond whole, and a new group other than water on the metal", "molecules": "Sc₂H₁₄O₉ClF", "free_energy_at_25_C_kJ_per_mol": {"ωB97M-V": -100.1, "PBE0-D3(BJ)": -70.5, "r²SCAN-D4": -86.7, "LC-ωPBE-D3(BJ)": -87.2, "ωB97M-V in C-PCM": -121.6}, "energy_without_thermal_terms_by_ωB97M-V_kJ_per_mol": -168.4, "centre": "Sc6", "centre's_charge": 1.28, "centre's_neighbours": [{"atoms": "Sc6–O5", "group": "OH₂(Sc), which leaves", "length_ang": 2.435, "bond_order": 0.17, "charge": -0.67, "hydrogen_bonds_accepted": 0}, {"atoms": "Sc6–O7", "group": "OH₂", "length_ang": 2.206, "bond_order": 0.32, "charge": -0.76, "hydrogen_bonds_accepted": 0, "angle_from_the_leaving_atom": 82}, {"atoms": "Sc6–O8", "group": "OH", "length_ang": 1.954, "bond_order": 0.82, "charge": -0.9, "hydrogen_bonds_accepted": 0, "angle_from_the_leaving_atom": 174}, {"atoms": "Sc6–F9", "group": "F", "length_ang": 1.942, "bond_order": 0.62, "charge": -0.63, "hydrogen_bonds_accepted": 0, "angle_from_the_leaving_atom": 83}, {"atoms": "Sc6–Cl10", "group": "Cl", "length_ang": 2.518, "bond_order": 0.61, "charge": -0.61, "hydrogen_bonds_accepted": 0, "angle_from_the_leaving_atom": 81}, {"atoms": "Sc6–O13", "group": "OH₂", "length_ang": 2.184, "bond_order": 0.34, "charge": -0.75, "hydrogen_bonds_accepted": 0, "angle_from_the_leaving_atom": 81}]}, {"point": "saddle 4", "what": "Between the two ends of its descents, Sc6–O5 breaks.", "unstable_mode_per_cm": "61i", "that_mode_mostly_changes": ["O5–Sc6"], "free_energy_at_25_C_kJ_per_mol": {"ωB97M-V": -89.8, "PBE0-D3(BJ)": -64.4, "r²SCAN-D4": -81.2, "LC-ωPBE-D3(BJ)": -79.3, "ωB97M-V in C-PCM": -120.5}, "energy_without_thermal_terms_by_ωB97M-V_kJ_per_mol": -163.1, "centre": "Sc6", "centre's_charge": 1.32, "centre's_neighbours": [{"atoms": "Sc6–O5", "group": "OH₂(Sc), which leaves", "length_ang": 2.713, "bond_order": 0.1, "charge": -0.71, "hydrogen_bonds_accepted": 0}, {"atoms": "Sc6–O7", "group": "OH₂", "length_ang": 2.172, "bond_order": 0.35, "charge": -0.76, "hydrogen_bonds_accepted": 0, "angle_from_the_leaving_atom": 80}, {"atoms": "Sc6–O8", "group": "OH", "length_ang": 2.008, "bond_order": 0.63, "charge": -0.92, "hydrogen_bonds_accepted": 1, "angle_from_the_leaving_atom": 64}, {"atoms": "Sc6–F9", "group": "F", "length_ang": 1.908, "bond_order": 0.7, "charge": -0.59, "hydrogen_bonds_accepted": 0, "angle_from_the_leaving_atom": 173}, {"atoms": "Sc6–Cl10", "group": "Cl", "length_ang": 2.478, "bond_order": 0.68, "charge": -0.58, "hydrogen_bonds_accepted": 0, "angle_from_the_leaving_atom": 86}, {"atoms": "Sc6–O13", "group": "OH₂", "length_ang": 2.177, "bond_order": 0.34, "charge": -0.75, "hydrogen_bonds_accepted": 0, "angle_from_the_leaving_atom": 84}]}, "the products' complex"], "barrier_at_25_C_kJ_per_mol": {"ωB97M-V": 59.7, "PBE0-D3(BJ)": 49.3, "r²SCAN-D4": 49.1, "LC-ωPBE-D3(BJ)": 53.8, "ωB97M-V in C-PCM": 64.5}}, "net_reaction": {"about": "That bond's reaction with the neutral reagent, between separate molecules in the continuum with no explicit water, each at 1 mol/L but for water, which is pure. The form of [OH][Sc]([OH])(<-[OH2])[O][Sc]([OH])(<-[OH2])[F] that is used has OH(Sc) and OH(Sc)(Sc) in place of the named form's O(Sc)(Sc) and OH₂(Sc), since none was found that is clearly lower by ωB97M-V. Against eight measured equilibria, ωB97M-V's net reactions are 28 kJ/mol (109%) too favourable for the four in which HF replaces a borate's OH, and 6 (47%) off on average for the rest.", "smiles": "Cl + [OH][Sc]([OH])(<-[OH2])[O][Sc]([OH])(<-[OH2])[F] >> [OH][Sc](<-[OH2])([F])[Cl] + [OH][Sc]([OH])([OH])<-[OH2]", "free_energy_at_25_C_kJ_per_mol": {"ωB97M-V": -28.0, "PBE0-D3(BJ)": -24.7, "r²SCAN-D4": -25.3, "LC-ωPBE-D3(BJ)": -22.6, "CCSD(T)": -27.5, "ωB97M-V in C-PCM": -18.3}, "energy_without_thermal_terms_by_ωB97M-V_kJ_per_mol": -17.7}, "starts_in_the_search": 10588, "series": ["M(OH)F(H₂O)–OM(OH)₂(H₂O), in which what changes is the element M", "Sc(OH)F(H₂O)–OSc(OH)₂(H₂O) with each etchant"], "structures_ang": {"the separate cluster": ["O 1.640 -1.200 -2.056", "Sc 1.354 0.301 -0.871", "O 2.395 1.868 -1.293", "O 1.647 -0.334 1.131", "O -0.656 0.709 -0.773", "Sc -1.919 0.126 0.752", "O -3.377 -0.952 0.058", "O -0.684 -0.930 1.917", "F -2.550 1.676 1.696", "H 2.375 -1.368 -2.662", "H 3.114 1.994 -1.928", "H 2.114 0.226 1.771", "H 0.742 -0.618 1.553", "H -4.328 -0.797 0.132", "H -1.057 1.171 -1.527", "H -0.810 -1.872 2.100"], "the reactants' complex": ["O 1.497 1.985 1.575", "Sc 1.098 1.756 -0.568", "O 2.500 2.969 -1.167", "O -0.783 2.291 -0.183", "O 1.356 -0.283 -0.238", "Sc 0.049 -1.390 0.959", "O 0.233 -0.063 2.462", "O -0.291 -2.626 -0.901", "F 1.224 -2.803 1.570", "Cl -1.773 -0.855 -2.946", "O -1.636 -2.516 1.896", "O 0.557 1.155 -2.623", "O -1.680 -0.194 0.153", "H 2.425 1.950 1.855", "H 2.616 3.913 -0.993", "H -0.992 2.893 0.545", "H -0.724 -3.489 -0.806", "H -0.493 0.151 3.064", "H -0.760 -2.164 -1.643", "H -0.194 0.517 -2.759", "H 1.017 1.206 2.041", "H -2.544 -2.355 1.590", "H -1.566 -3.472 2.045", "H 0.449 1.849 -3.294", "H 1.756 -0.788 -0.962", "H -1.898 -0.421 -0.779", "H -1.445 0.782 0.107"], "saddle 1": ["O -1.603 -0.991 -0.067", "Sc 0.400 -1.200 1.035", "O 0.962 -1.988 -1.025", "O -0.652 -0.228 2.474", "O 1.130 0.566 0.199", "Sc 0.116 2.268 -0.512", "O -1.140 1.942 1.223", "O 1.629 2.247 -2.175", "F 1.041 3.783 0.215", "Cl -0.558 0.141 -2.758", "O -1.363 3.096 -1.515", "O -0.484 -3.238 1.361", "O 2.000 -1.814 1.972", "H 1.991 0.454 -0.231", "H 0.595 -1.406 -1.733", "H -0.239 -0.089 3.337", "H -0.992 1.101 1.799", "H -2.093 2.100 1.165", "H 1.784 3.079 -2.650", "H 1.292 1.611 -2.838", "H -1.862 2.599 -2.178", "H -1.468 -0.620 -0.972", "H -2.221 -0.384 0.371", "H -1.230 -3.527 0.811", "H 0.102 -4.007 1.447", "H 0.683 -2.890 -1.253", "H 2.178 -2.605 2.497"], "intermediate 1": ["O -2.923 1.016 0.464", "Sc -0.960 1.027 0.552", "O 1.156 1.678 0.595", "O -0.593 -0.263 2.068", "O -0.477 -0.383 -0.909", "Sc 1.198 -1.636 -1.143", "O 2.435 -0.091 -0.703", "O -1.101 2.837 1.916", "F 1.167 -1.528 -3.086", "Cl 3.075 -3.318 -0.966", "O -0.275 -3.367 -1.460", "O -1.001 2.614 -1.113", "O 0.756 -2.149 0.977", "H -0.428 -3.955 -0.704", "H 1.748 1.010 0.076", "H 1.393 2.566 0.290", "H 0.226 -1.434 1.484", "H 3.340 -0.257 -0.404", "H -1.880 2.896 2.492", "H -0.131 -3.951 -2.221", "H 1.500 -2.410 1.539", "H -3.539 1.729 0.250", "H -0.339 3.043 2.481", "H -1.767 2.594 -1.708", "H -0.223 2.664 -1.692", "H -1.316 -0.589 2.623", "H -1.039 -0.344 -1.697"], "saddle 2": ["O -3.142 0.647 0.393", "Sc -1.192 0.807 0.305", "O 0.871 1.547 0.325", "O -0.625 -0.669 1.766", "O -0.757 -0.484 -1.172", "Sc 1.850 -2.080 -0.718", "O 2.550 -0.316 0.042", "O 1.392 -0.793 -2.467", "F 3.529 -3.007 -0.773", "Cl 0.538 -3.856 -1.964", "O -1.326 2.225 2.079", "O -1.443 2.612 -0.993", "O 0.931 -2.531 1.024", "H -0.523 2.409 2.593", "H 1.150 2.315 -0.193", "H 1.593 0.807 0.200", "H -0.413 -0.409 2.675", "H 3.049 -0.384 0.869", "H 0.460 -0.546 -2.118", "H -2.035 2.097 2.728", "H 0.466 -3.379 1.070", "H -3.815 1.287 0.659", "H 1.253 -1.257 -3.307", "H -2.258 2.676 -1.517", "H -0.723 2.894 -1.580", "H 0.011 -1.441 1.500", "H -1.389 -1.173 -1.425"], "the products' complex": ["O -0.425 2.465 3.327", "Sc -0.425 1.015 1.991", "O -1.893 0.007 3.363", "O -1.829 0.837 0.561", "O 0.855 -0.525 2.001", "Sc 0.978 -0.724 -2.182", "O 1.914 0.790 -1.254", "O -0.245 -2.539 -2.843", "F 2.528 -1.776 -2.678", "Cl 0.659 0.321 -4.432", "O 0.755 -1.736 -0.264", "O 0.880 2.102 0.654", "O -1.017 0.100 -1.747", "H 0.268 3.137 3.379", "H -2.235 -0.868 3.121", "H -2.749 0.599 0.743", "H -1.185 -2.392 -3.034", "H -1.670 -0.047 4.307", "H 0.092 -3.070 -3.582", "H 0.615 2.975 0.328", "H 2.880 0.831 -1.225", "H 0.114 -2.457 -0.174", "H 0.813 -1.266 0.643", "H 1.313 1.593 -0.136", "H 1.755 -0.480 2.351", "H -1.363 0.388 -0.823", "H -1.385 0.719 -2.394"], "saddle 3": ["O -2.104 1.156 0.415", "Sc -1.279 -0.495 1.224", "O -0.050 -2.294 1.898", "O -2.580 -0.793 2.647", "O 0.352 -0.683 -0.618", "Sc 1.177 1.060 -1.674", "O 1.657 1.670 0.204", "O 0.358 0.618 2.080", "F 1.948 2.637 -2.500", "Cl 0.698 -0.076 -3.891", "O -0.821 1.859 -1.641", "O -1.735 -1.779 -0.420", "O 3.101 -0.080 -1.751", "H -1.369 1.742 -2.432", "H 0.345 -2.257 2.784", "H -0.458 -3.172 1.829", "H -2.584 -1.560 3.237", "H 2.080 2.526 0.360", "H 0.151 1.266 2.770", "H -1.403 1.594 -0.821", "H 3.163 -0.868 -2.315", "H -3.063 1.249 0.322", "H 0.928 1.108 1.353", "H -2.448 -1.502 -1.013", "H -0.630 -1.299 -0.783", "H 3.524 -0.316 -0.909", "H 1.040 -1.313 -0.354"], "intermediate 2": ["O -2.420 1.802 1.998", "Sc -1.257 0.879 0.710", "O 0.436 1.986 0.739", "O -0.693 -0.692 1.840", "O -0.037 -0.127 -1.091", "Sc 2.142 -1.196 -0.900", "O 1.210 -2.086 0.891", "O 3.857 -2.069 -0.562", "F 2.553 -0.058 -2.419", "Cl 0.948 -2.973 -2.227", "O -2.874 -0.466 -0.158", "O -2.012 2.144 -1.029", "O 2.471 0.492 0.446", "H 0.072 0.545 -1.787", "H 0.542 2.712 1.369", "H 0.424 -1.561 1.307", "H -1.311 -1.186 2.395", "H 0.907 -3.001 0.794", "H 4.646 -1.960 -1.112", "H -3.303 -0.246 -1.000", "H 2.817 0.269 1.323", "H -2.861 2.647 1.834", "H -2.670 -1.414 -0.208", "H -1.714 3.068 -1.033", "H -2.964 2.176 -1.216", "H 1.676 1.133 0.600", "H -0.585 -0.820 -1.503"], "saddle 4": ["O -1.981 1.692 2.315", "Sc -1.039 0.743 0.872", "O 0.683 1.814 0.705", "O -0.281 -0.828 1.917", "O -0.327 -0.136 -1.092", "Sc 2.126 -1.293 -1.154", "O 1.269 -2.297 0.571", "O 1.843 0.238 -2.422", "F 3.934 -1.892 -1.271", "Cl 1.070 -3.028 -2.574", "O -2.792 -0.652 0.401", "O -2.217 2.050 -0.581", "O 2.599 0.198 0.359", "H 0.305 0.315 -1.722", "H 0.863 2.523 1.338", "H 0.619 -1.730 1.159", "H -0.823 -1.319 2.551", "H 0.830 -3.145 0.406", "H 2.399 1.028 -2.369", "H -3.381 -0.410 -0.331", "H 2.868 -0.141 1.227", "H -2.538 2.479 2.254", "H -2.587 -1.592 0.273", "H -1.845 2.184 -1.467", "H -2.485 2.930 -0.270", "H 1.852 0.899 0.536", "H -0.963 -0.629 -1.634"]}, "run_times": ["search by a learned potential (OrbMol-v2) plus a model of solvation (27 atoms): 831 s on 32 vCPUs (Intel Xeon).", "convergence of saddles, with the descents to their ends, by B3LYP-D4 in C-PCM water, in PySCF, 9 runs (27 atoms): 660 to 2,086 s each on 16 vCPUs (AMD EPYC, Intel Xeon).", "relaxation of the lowest candidates by B3LYP-D4 in C-PCM water, in PySCF, 6 runs (27 atoms): 405 to 924 s each on 16 vCPUs (AMD EPYC, Intel Xeon).", "search by a learned potential (OrbMol-v2) plus a model of solvation, 8 runs (11 to 27 atoms): 80 to 1,256 s each on 16 vCPUs (AMD EPYC, Intel Xeon).", "vibrations by B3LYP-D4 in C-PCM water, in PySCF, 9 runs (27 atoms): 724 to 1,138 s each on 32 vCPUs (AMD EPYC, Intel Xeon).", "def2-TZVPD single points in PySCF, in four functionals in SMD water, and in ωB97M-V also in C-PCM and a vacuum, 16 runs (27 atoms): 679 to 1,217 s each on 8 vCPUs (AMD EPYC, Intel Xeon).", "relaxation of the lowest candidates by B3LYP-D4 in C-PCM water, in PySCF, 2 runs (16 atoms): 301 to 351 s each on 8 vCPUs (AMD EPYC).", "vibrations by B3LYP-D4 in C-PCM water, in PySCF, 2 runs (16 atoms): 289 to 435 s each on 16 vCPUs (AMD EPYC, Intel Xeon).", "def2-TZVPD single points in PySCF, in four functionals in SMD water, and in ωB97M-V also in C-PCM and a vacuum, 6 runs (2 to 16 atoms): 9 to 655 s each on 4 vCPUs (AMD EPYC, Intel Xeon).", "relaxation of the lowest candidates by B3LYP-D4 in C-PCM water, in PySCF, 4 runs (2 to 11 atoms): 16 to 324 s each on 4 vCPUs (AMD EPYC).", "vibrations by B3LYP-D4 in C-PCM water, in PySCF, 4 runs (2 to 11 atoms): 7 to 170 s each on 4 vCPUs (AMD EPYC, Intel Xeon).", "search by a learned potential (OrbMol-v2) plus a model of solvation, 3 runs (2 to 10 atoms): 9 to 258 s each on 4 vCPUs (AMD EPYC)."]}